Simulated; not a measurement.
{"formula": "NaV4O8", "space_group": "Cm", "property": "band gap", "method": {"name": "HSE06, without phonons or spin–orbit coupling", "program": "dft", "known_error": "In our tests on seven magnetic oxides of Ti or V, HSE06's gap was 0.9 to 2.2 eV wider than the measured one."}, "notes": ["The least direct gap is taken within one spin.", "HSE06's band edges were sought on its k-mesh, at points where the ground state's bands lie at or near their edges, and where its own levels pointed to a narrower gap. So a place that symmetry doesn't fix is usually taken from those bands, and is only rough.", "HSE06 can hold up moments and open a false gap in a compound that is really a metal, as many with one d electron or a mixed valence are.", "Coordinates of k are in the reciprocal axes of the conventional cell.", "The remaining notes are on the crystal's structure and ground state.", "r²SCAN+U can choose the wrong magnetic order, or give one to a crystal that really has none."], "caution": "The crystal's structure or ground state is in some doubt; see the notes after the results.", "structure": {"cell": {"a": 13.757, "b": 3.017, "c": 9.592, "beta": 133.4}, "sites": [["Na", "2a", 0, 0, 0], ["V", "2a", 0.0811, 0, 0.7455], ["V", "2a", 0.2693, 0, 0.4279], ["V", "2a", 0.5841, 0, 0.4281], ["V", "2a", 0.773, 0, 0.1032], ["O", "2a", 0.2161, 0, 0.5591], ["O", "2a", 0.2645, 0, 0.2294], ["O", "2a", 0.2709, 0, 0.9701], ["O", "2a", 0.58, 0, 0.6135], ["O", "2a", 0.5864, 0, 0.8984], ["O", "2a", 0.6276, 0, 0.278], ["O", "2a", 0.8863, 0, 0.5631], ["O", "2a", 0.9597, 0, 0.2854]], "relaxed_in": "r²SCAN+U (U = 1 eV on V)", "starting_structure": "a calculated one from the Alexandria database"}, "values": {"band_gap_eV": 1.46, "gap_type": "indirect", "valence_top_at": "near k = (0, 0.4, 0)", "conduction_bottom_at": "near k = (0, 0.44, 0.5)", "least_direct_gap_eV": 1.51, "least_direct_gap_at": "near k = (0, 0.4, 0.33)", "sizes_of_the_largest_moments_within_atomic_spheres_μB": {"V": 1.45}}, "ground_state": {"method": "r²SCAN+U", "program": "dft", "energy_above_hull_meV_per_atom": 47, "band_gap_eV": 0.45, "magnetic_order": "ferromagnetic"}, "notes_on_the_results": {"notes": ["Both edges belong to the majority spin.", "The remaining notes are on the crystal's structure and ground state.", "Learned potentials relaxed some other structures of this formula and put them higher, and DFT didn't calculate them, so one may still be lower."]}, "run_times": {"this_property": ["HSE06 single point with band energies (13 atoms, 60 k-points, bands at 6 k-points, spin-polarised): 47 s on 16 vCPUs (AMD EPYC)."]}}